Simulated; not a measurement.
{"formula": "Sc3ZrO", "space_group": "Cm", "property": "relaxed structure and formation energy", "method": {"name": "r²SCAN", "program": "dft", "known_error": "On compounds other than oxides and halides in our tests, it missed measured formation enthalpies by 0.06 eV per atom and volumes by 1.6% on average. Its competing phases and elements may have used one too. Put on one zero, their energies agreed within 0.13 meV per atom in nine of ten, but about one magnetic run in fifty ended in another state."}, "notes": ["A learned potential took the relaxation's first steps, and DFT finished it. No distortion of lower symmetry was looked for, except any that an order of spins or orbitals brings, so the crystal may be unstable against one.", "The hull is built from a list of measured and predicted phases of these elements, in the same method. Most of those were relaxed by a learned potential and then loosely by DFT, which in a few left the potential's cell as it was.", "In our tests the cohesive energies of 22 transition metals missed by 0.4 eV per atom on average, and a compound carries its elements' errors in proportion.", "The states at the Fermi level are averaged over about 0.1 eV.", "A label such as Sc1 counts that element's sites, in the structure's order.", "The formation energy is relative to hcp Sc (ferromagnetic in r²SCAN, unlike the real metal; the moments lower it by about 40 meV per atom), ω-Zr (lower in r²SCAN than its usual form) and O₂ molecules.", "Our list of phases has no other structure of this formula, so none was compared.", "r²SCAN can give a metal moments that are too large, or that the real one lacks, and can choose the wrong order."], "structure": {"cell": {"a": 10.369, "b": 6.43, "c": 5.758, "beta": 90.08}, "sites": [["Sc", "2a", 0, 0, 0], ["Sc", "2a", 0.2385, 0, 0.6424], ["Sc", "4b", 0.0004, 0.2483, 0.4583], ["Sc", "4b", 0.2515, 0.2514, 0.1649], ["Zr", "2a", 0.5039, 0, 0.9431], ["Zr", "2a", 0.7605, 0, 0.6494], ["O", "2a", 0.1305, 0, 0.3104], ["O", "2a", 0.8724, 0, 0.3078]], "relaxed_in": "r²SCAN", "before_relaxation": {"source": "a calculated one from the Alexandria database", "space_group": "Cm", "cell": {"a": 10.338, "b": 6.501, "c": 5.727, "beta": 90.07}, "sites": [["Sc", "2a", 0, 0, 0], ["Sc", "2a", 0.2456, 0, 0.6379], ["Sc", "4b", 0.0017, 0.2477, 0.4649], ["Sc", "4b", 0.2517, 0.2534, 0.1615], ["Zr", "2a", 0.5019, 0, 0.9545], ["Zr", "2a", 0.7528, 0, 0.6509], ["O", "2a", 0.1318, 0, 0.3086], ["O", "2a", 0.8718, 0, 0.3104]]}}, "values": {"formation_energy_eV_per_atom": -1.256, "energy_above_hull_meV_per_atom": 34, "cohesive_energy_eV_per_atom": 5.38, "band_gap_eV": 0.0, "states_at_fermi_level_per_eV_per_atom": 0.59, "unenhanced_sommerfeld_coefficient_mJ_per_K2_per_mol_of_atoms": 1.4, "density_g_per_cm3": 4.19, "volume_Å3_per_atom": 19.2, "magnetic_order": "antiferromagnetic", "kind_of_order_is_decided_in_this_method": true, "net_moment_μB_per_formula_unit": 0.0, "dimensions_of_bonding": 3, "is_polar": true, "nearest_neighbours_Å": {"Sc–O": 2.19, "Zr–O": 2.29, "Zr–Zr": 3.15}, "neighbours": {"Sc1": "2 O at 2.21 and 2.24 Å (74° apart), 9 Sc at 3.08 to 3.50 Å and 3 Zr (1 at 3.20 and 2 at 3.23 Å)", "Sc2": "1 O at 2.21 Å, 9 Sc at 3.12 to 3.42 Å and 3 Zr (2 at 3.22 and 1 at 3.25 Å)", "Sc3": "2 O at 2.25 and 2.26 Å (73° apart), 8 Sc at 3.08 to 3.50 Å and 4 Zr at 3.16 to 3.38 Å", "Sc4": "2 O at 2.19 and 2.21 Å (136° apart), 8 Sc at 3.08 to 3.42 Å and 4 Zr at 3.22 to 3.37 Å", "Zr1": "1 Zr at 3.15 Å and 11 Sc at 3.23 to 3.38 Å [anticuboctahedron]", "Zr2": "1 O at 2.29 Å, 1 Zr at 3.15 Å and 11 Sc at 3.16 to 3.37 Å", "O1": "6 Sc (3 at 2.21, 1 at 2.24 and 2 at 2.26 Å) [OSc₆ octahedron, angles 87 to 94°]", "O2": "5 Sc (2 at 2.19, 1 at 2.21 and 2 at 2.25 Å) and 1 Zr at 2.29 Å [OSc₅Zr octahedron, angles 87 to 94°]"}, "lowest_mixture_of_other_formulas": [{"formula": "Sc", "share_of_atoms": 0.442}, {"formula": "Sc2O3", "space_group": "Ia-3", "share_of_atoms": 0.333, "formation_energy_eV_per_atom": -3.857, "structure_is_from": "the Materials Project"}, {"formula": "ScZr8", "space_group": "P6/mmm", "share_of_atoms": 0.225, "formation_energy_eV_per_atom": -0.02, "structure_is_by_analogy": true}], "energy_above_that_mixture_meV_per_atom": 34}, "run_times": {"relaxation_and_ground_state": ["The learned potential PET-MAD, first guess at the structure, which DFT may not use (10 atoms): 13 s on 4 vCPUs (AMD EPYC).", "r²SCAN single point, 2 runs (10 atoms): 23 s (180 k-points, light settings) and 36 s (50 k-points, spin-polarised) on 4 vCPUs (AMD EPYC).", "r²SCAN single point, 18 runs (spin-polarised): from 16 s (10 atoms, 192 k-points, light settings) to 2.7 min (20 atoms, 240 k-points) on 16 vCPUs (AMD EPYC), summing to 17 min.", "r²SCAN relaxation, 2 runs (spin-polarised): 82 s (10 atoms, 192 k-points, 7 steps) and 2.5 min (20 atoms, 100 k-points, 5 steps) on 16 vCPUs (AMD EPYC).", "r²SCAN single point with band energies (20 atoms, 240 k-points, bands at 319 k-points, spin-polarised): 5.4 min on 16 vCPUs (AMD EPYC).", "Together these used 7.0 vCPU-hours."]}}